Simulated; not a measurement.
{"formula": "Ba2Zn4In3Sn", "space_group": "P-4m2", "property": "Bader charges", "method": {"name": "r²SCAN, with Bader's analysis of the density", "program": "our DFT code", "known_error": "In our tests on over 100 crystals, our DFT code's and VASP's mean charges of an element differed by 0.01 e in the median, and by about 0.3 e at most, in perchlorates, where our DFT code's match a calculation with all the electrons."}, "notes": ["Sites are numbered by element in the order of the structure's list, and are given only where an element's atoms differ by 0.05 e or more.", "A Bader charge is not an oxidation state: in a salt it's usually smaller, and in an alloy it also counts how the atoms share the space.", "Our own script averages the atoms' charges, and gives any maximum of the density on a bond between two like atoms of a non-metal or metalloid to those atoms.", "Electrons between the atoms, as in an electride, count as an atom's unless the density has a maximum there.", "The values leave out spin–orbit coupling."], "structure": {"cell": {"a": 4.716, "c": 11.483}, "sites": [["Ba", "2g", 0, 0.5, 0.2451], ["Zn", "1a", 0, 0, 0], ["Zn", "1b", 0.5, 0.5, 0], ["Zn", "2g", 0, 0.5, 0.6377], ["In", "1c", 0.5, 0.5, 0.5], ["In", "2g", 0, 0.5, 0.8752], ["Sn", "1d", 0, 0, 0.5]], "relaxed_in": "r²SCAN", "starting_structure": "a calculated one from the Alexandria database"}, "values": {"mean_charges_e": {"Ba": 1.23, "Zn": -0.27, "In": -0.31, "Sn": -0.43}, "charges_of_unlike_sites_e": {"Zn1": -0.25, "Zn2": -0.24, "Zn3": -0.3, "In1": -0.18, "In2": -0.38}, "mean_basin_volumes_Å3": {"Ba": 27.9, "Zn": 21.3, "In": 28.0, "Sn": 30.4}}, "ground_state": {"method": "r²SCAN", "program": "our DFT code", "energy_above_hull_meV_per_atom": 58, "magnetic_order": "none"}, "run_times": {"this_property": ["Our DFT code, r²SCAN single point with Bader charges (10 atoms, 384 k-points): 47 s on 4 vCPUs (AMD EPYC)."]}}